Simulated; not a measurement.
{"material": "amorphous SiO₂/largely crystalline HfO₂ with an oxide layer of 50% Be and 50% Ge", "family": "dipole layers between amorphous silica and largely crystalline hafnia", "design": {"dopant": "Be", "codopant": "Ge", "share": 50}, "added_cations_1e14_per_cm2": {"Be": 3.63, "Ge": 3.63}, "method": "Learned potentials made this structure. NEP89 quenched the two films, and PET-MAD relaxed them, and then, with every mass set to 25 u, melted the middle of the stack at 5000 K, held it at 3200 K for 4.5 ps, cooled it to 1400 K in 9 ps and then to 100 K, and relaxed it. r²SCAN at 500 eV (PAW, Γ point, dipole correction) then relaxed it for up to 12 steps, towards 0.12 eV/Å. Atoms tagged 0 stayed where the potentials put them, and those tagged 2 moved as one body. The undoped stacks' and crystalline oxides' values were calculated beforehand in the DFT code, with the same PAW files. A threshold shift is the vacuum step of a blank, which is the same stack with a layer of HfO₂, less this stack's.", "check_against_measurements": "This method missed its check: for six elements, differences between mean shifts were 0.32 V off, where 0.25 was allowed and predicting no change gives 0.44. That supports a large change's direction, and not its size. The other quantities are unchecked. No measured shift was compared for Be. No measured shift was compared for Ge.", "limits": "There is no silicon channel, gate metal or fixed charge, and the layer was put at the interface by hand. The potentials have no explicit long-range electrostatics. PET-MAD's energies favour large dipoles more than r²SCAN's do, so it probably exaggerates differences between layers. The slab's free faces can set its gap. The melt's height is fixed by an assumed volume for each oxide, which the added thickness mostly repeats.", "note": "This is one small glass. Its step scatters from glass to glass by 0.6 to 1.2 V, depending on the layer, so only the mean of many is a prediction. A state's shares are as the DFT code divides it among the atoms, and another division would give other shares.", "zero_of_the_shifts": "The blank only adds HfO₂ to HfO₂, which should shift nothing, yet its vacuum step lies 0.26 ± 0.05 V from that of the stack with no layer, for an unknown cause. So the zero of these shifts is unsure by about that much, and those from the blank were mostly more negative than the measured ones.", "threshold_shift_of_all_cells_V": {"mean": 0.158, "standard_error": 0.072, "cells": 126, "mean_from_the_stack_with_no_layer": 0.423}, "r2SCAN": {"vacuum_step_hafnia_less_silica_eV": -1.584, "slab_gap_eV": 3.647, "highest_filled_state_shares": {"O": 0.96, "Si": 0.0, "Hf": 0.04, "Be": 0.0, "Ge": 0.0}, "lowest_empty_state_shares": {"O": 0.54, "Si": 0.0, "Hf": 0.07, "Be": 0.01, "Ge": 0.37}, "threshold_shift_V": -0.061, "largest_force_left_eV_per_angstrom": 0.086, "dopants": {"Be": {"effective_coordination_number": 3.22, "oxygen_bond_angstrom": 1.596, "share_of_its_oxygens_on_Si": 0.21, "share_of_its_oxygens_on_Hf": 0.71}, "Ge": {"effective_coordination_number": 3.89, "oxygen_bond_angstrom": 1.757, "share_of_its_oxygens_on_Si": 0.14, "share_of_its_oxygens_on_Hf": 0.71}}, "Si_O_Si_bridges": 44, "oxygens_on_one_Si": 8, "O_O_bonds": 0}, "structure_from_the_learned_potentials": {"cell_angstrom": [10.5, 10.5, 28.0], "elements": "O Si Si O O Si Si O O Si O O Si O O O O O Si O O O O O O O O O Si O O Si O O O Si Si O O O Si O O O Si O O Si O O Si Si Si O Si O O O O Si O O Si Si Si O Si Si O O O O O O Hf O Hf Hf O O O O Hf Hf O Hf O O O O O O Hf Hf O O Hf Hf O O Hf O O Hf Hf O O O O Hf Hf O O Hf O O Hf O O O O O Hf O O Hf O Hf O Hf O O O O Hf O O O Hf O O O O Hf O O O O Be O O Ge Ge O Ge Be O Be O Be O O O Ge", "tags": "01110100000101101000111101010101000000001111011110100011100101011101100111221122212122111222121122112212222111121121112212121211122222121122112111111111111111111111", "positions_angstrom": [[0.079, 10.281, 7.523], [4.499, 3.359, 13.808], [6.884, 5.757, 10.672], [0.767, 3.577, 9.652], [1.404, 2.57, 7.319], [6.843, 3.381, 8.983], [5.028, 10.358, 6.887], [2.867, 2.865, 5.209], [10.083, 4.404, 7.543], [9.795, 4.608, 5.931], [2.537, 8.238, 8.291], [8.093, 2.9, 9.975], [1.362, 2.436, 5.698], [8.763, 5.294, 14.283], [4.534, 0.613, 10.865], [9.0, 10.304, 5.364], [7.818, 7.066, 10.421], [5.268, 10.115, 8.466], [1.043, 3.939, 8.119], [8.203, 4.44, 5.58], [8.602, 9.139, 8.962], [5.52, 6.329, 11.33], [9.265, 3.049, 12.687], [0.766, 8.969, 9.984], [4.459, 1.349, 6.584], [6.988, 2.016, 12.26], [0.972, 0.906, 5.307], [4.328, 8.422, 10.244], [0.024, 10.211, 5.886], [1.798, 4.631, 11.753], [4.045, 9.175, 6.354], [4.498, 2.262, 10.805], [6.815, 3.069, 7.363], [0.403, 8.743, 5.364], [2.076, 5.134, 7.724], [9.358, 0.05, 8.575], [3.682, 5.298, 7.946], [0.218, 3.483, 5.171], [10.279, 6.094, 5.481], [7.656, 1.917, 5.244], [4.137, 6.865, 10.682], [0.528, 10.225, 12.381], [6.009, 3.399, 14.477], [3.077, 2.737, 10.193], [0.621, 7.326, 6.104], [3.854, 5.734, 9.515], [4.974, 2.022, 17.352], [5.119, 9.822, 10.058], [6.594, 9.5, 10.665], [2.228, 7.192, 5.894], [10.43, 9.906, 10.961], [4.264, 2.882, 6.055], [7.805, 0.562, 6.109], [8.265, 0.832, 7.654], [7.98, 3.125, 11.618], [5.569, 2.672, 9.671], [6.714, 4.998, 9.233], [6.435, 10.212, 6.105], [4.238, 3.925, 7.312], [1.469, 6.187, 11.551], [4.31, 6.599, 7.192], [1.065, 6.488, 9.987], [3.308, 7.849, 6.903], [1.725, 3.257, 10.916], [1.131, 7.755, 8.975], [9.917, 0.636, 9.984], [7.058, 3.302, 5.792], [7.918, 8.66, 10.345], [2.916, 6.919, 11.749], [5.545, 3.432, 5.176], [0.199, 7.421, 7.689], [7.51, 4.696, 11.72], [3.851, 8.672, 17.173], [9.249, 7.21, 19.155], [4.212, 3.738, 21.303], [0.331, 3.74, 22.778], [7.761, 8.952, 18.624], [5.112, 7.087, 17.619], [5.628, 5.492, 20.821], [3.098, 5.487, 21.015], [2.772, 0.236, 22.826], [0.746, 5.035, 17.274], [6.876, 1.986, 22.404], [2.326, 5.474, 18.714], [8.35, 5.488, 21.016], [6.877, 8.986, 22.404], [0.018, 2.111, 17.628], [3.185, 0.484, 16.75], [8.884, 8.79, 17.095], [8.022, 7.236, 22.828], [5.581, 3.74, 22.776], [5.625, 1.99, 20.818], [0.116, 1.45, 13.36], [1.627, 8.985, 22.405], [6.771, 0.461, 18.408], [8.808, 0.398, 13.714], [1.627, 5.486, 22.406], [4.214, 7.238, 21.305], [2.376, 2.865, 16.553], [3.816, 7.175, 19.235], [1.627, 1.987, 22.404], [0.331, 0.24, 22.777], [9.0, 9.19, 11.483], [9.464, 3.737, 21.304], [9.463, 7.239, 21.304], [0.33, 7.242, 22.78], [0.376, 1.991, 20.82], [4.39, 3.464, 19.233], [1.773, 3.486, 19.081], [7.2, 1.598, 14.23], [8.179, 5.452, 18.803], [3.099, 8.986, 21.016], [8.314, 2.954, 15.246], [7.338, 4.692, 15.778], [8.022, 0.236, 22.826], [1.668, 0.5, 19.018], [10.277, 7.394, 17.181], [9.47, 3.848, 19.263], [2.772, 7.234, 22.828], [3.098, 1.989, 21.015], [0.258, 3.373, 14.799], [8.349, 8.988, 21.016], [5.233, 10.429, 17.017], [2.773, 3.736, 22.829], [9.301, 0.03, 19.132], [9.463, 0.238, 21.303], [4.093, 0.183, 19.145], [6.206, 2.395, 18.784], [0.845, 9.348, 17.381], [4.212, 0.238, 21.303], [5.58, 0.242, 22.777], [0.378, 5.492, 20.821], [8.349, 1.988, 21.014], [5.58, 7.241, 22.779], [2.573, 9.026, 18.646], [0.377, 8.991, 20.82], [1.421, 7.243, 18.48], [5.677, 5.85, 15.987], [6.878, 5.486, 22.405], [5.628, 8.99, 20.821], [8.633, 5.854, 16.901], [6.072, 0.414, 15.291], [8.023, 3.736, 22.828], [3.119, 1.979, 18.479], [3.727, 4.577, 14.489], [6.731, 6.904, 18.826], [1.263, 2.161, 11.965], [8.63, 8.094, 13.791], [4.19, 5.238, 15.767], [0.269, 7.07, 15.317], [0.271, 6.635, 12.532], [0.165, 0.312, 18.101], [2.684, 1.473, 15.425], [3.562, 5.59, 17.17], [9.732, 6.796, 13.958], [8.878, 9.424, 13.159], [3.806, 1.91, 14.21], [9.339, 3.809, 14.169], [6.288, 8.72, 17.239], [0.283, 2.932, 19.159], [1.192, 0.842, 14.891], [7.044, 3.976, 17.813], [4.583, 3.147, 12.187], [0.699, 3.487, 16.483]]}, "structure_after_r2SCAN": {"cell_angstrom": [10.5, 10.5, 28.0], "elements": "O Si Si O O Si Si O O Si O O Si O O O O O Si O O O O O O O O O Si O O Si O O O Si Si O O O Si O O O Si O O Si O O Si Si Si O Si O O O O Si O O Si Si Si O Si Si O O O O O O Hf O Hf Hf O O O O Hf Hf O Hf O O O O O O Hf Hf O O Hf Hf O O Hf O O Hf Hf O O O O Hf Hf O O Hf O O Hf O O O O O Hf O O Hf O Hf O Hf O O O O Hf O O O Hf O O O O Hf O O O O Be O O Ge Ge O Ge Be O Be O Be O O O Ge", "tags": "01110100000101101000111101010101000000001111011110100011100101011101100111221122212122111222121122112212222111121121112212121211122222121122112111111111111111111111", "positions_angstrom": [[0.079, 10.281, 7.523], [4.731, 3.248, 13.644], [6.977, 5.698, 10.667], [0.819, 3.535, 9.651], [1.404, 2.57, 7.319], [6.922, 3.345, 8.957], [5.028, 10.358, 6.887], [2.867, 2.865, 5.209], [10.083, 4.404, 7.543], [9.795, 4.608, 5.931], [2.537, 8.238, 8.291], [8.234, 2.892, 9.856], [1.362, 2.436, 5.698], [9.006, 5.154, 14.101], [4.569, 0.548, 10.849], [9.0, 10.304, 5.364], [7.894, 7.017, 10.401], [5.268, 10.115, 8.466], [1.043, 3.939, 8.119], [8.203, 4.44, 5.58], [8.611, 9.131, 8.948], [5.614, 6.269, 11.331], [9.478, 2.951, 12.515], [0.749, 8.882, 9.948], [4.459, 1.349, 6.584], [7.205, 1.901, 12.101], [0.972, 0.906, 5.307], [4.4, 8.35, 10.2], [0.024, 10.211, 5.886], [1.944, 4.556, 11.698], [4.045, 9.175, 6.354], [4.594, 2.185, 10.698], [6.815, 3.069, 7.363], [0.403, 8.743, 5.364], [2.076, 5.134, 7.724], [9.358, 0.05, 8.575], [3.682, 5.298, 7.946], [0.218, 3.483, 5.171], [10.279, 6.094, 5.481], [7.656, 1.917, 5.244], [4.236, 6.806, 10.67], [0.682, 10.115, 12.295], [6.239, 3.266, 14.321], [3.194, 2.708, 10.079], [0.621, 7.326, 6.104], [3.921, 5.685, 9.511], [5.341, 1.815, 17.11], [5.163, 9.765, 10.04], [6.633, 9.44, 10.655], [2.228, 7.192, 5.894], [10.473, 9.843, 10.924], [4.264, 2.882, 6.055], [7.805, 0.562, 6.109], [8.265, 0.832, 7.654], [8.166, 3.06, 11.498], [5.704, 2.52, 9.594], [6.747, 4.949, 9.237], [6.435, 10.212, 6.105], [4.238, 3.925, 7.312], [1.596, 6.106, 11.469], [4.31, 6.599, 7.192], [1.191, 6.404, 9.913], [3.308, 7.849, 6.903], [1.852, 3.192, 10.848], [1.159, 7.699, 8.951], [9.946, 0.597, 9.99], [7.058, 3.302, 5.792], [7.964, 8.616, 10.333], [3.01, 6.866, 11.726], [5.545, 3.432, 5.176], [0.199, 7.421, 7.689], [7.641, 4.614, 11.671], [4.206, 8.466, 16.938], [9.625, 6.994, 18.914], [4.601, 3.523, 21.044], [0.719, 3.526, 22.518], [8.129, 8.757, 18.37], [5.478, 6.901, 17.387], [6.016, 5.278, 20.561], [3.487, 5.272, 20.756], [3.161, 0.021, 22.566], [1.098, 4.861, 17.07], [7.265, 1.772, 22.144], [2.68, 5.277, 18.506], [8.738, 5.273, 20.756], [7.266, 8.771, 22.144], [0.37, 1.91, 17.387], [3.53, 0.287, 16.512], [9.252, 8.576, 16.857], [8.41, 7.021, 22.568], [5.97, 3.526, 22.516], [6.014, 1.776, 20.559], [0.323, 1.336, 13.273], [2.016, 8.77, 22.146], [7.155, 0.259, 18.153], [9.023, 0.289, 13.644], [2.015, 5.272, 22.146], [4.602, 7.023, 21.045], [2.707, 2.674, 16.323], [4.192, 6.98, 18.997], [2.015, 1.772, 22.144], [0.72, 0.025, 22.517], [9.048, 9.14, 11.474], [9.853, 3.523, 21.044], [9.852, 7.024, 21.044], [0.719, 7.027, 22.52], [0.765, 1.776, 20.56], [4.764, 3.252, 18.985], [2.129, 3.277, 18.839], [7.403, 1.476, 14.053], [8.528, 5.25, 18.571], [3.488, 8.772, 20.756], [8.578, 2.806, 15.047], [7.632, 4.543, 15.576], [8.411, 0.021, 22.567], [2.038, 0.302, 18.766], [10.652, 7.187, 16.976], [9.836, 3.632, 19.007], [3.16, 7.019, 22.569], [3.487, 1.774, 20.755], [0.519, 3.232, 14.609], [8.737, 8.773, 20.756], [5.568, 10.213, 16.791], [3.162, 3.522, 22.57], [9.691, -0.176, 18.877], [9.851, 0.023, 21.043], [4.471, -0.023, 18.888], [6.579, 2.177, 18.527], [1.22, 9.139, 17.128], [4.601, 0.023, 21.043], [5.969, 0.027, 22.517], [0.767, 5.277, 20.562], [8.738, 1.774, 20.754], [5.969, 7.026, 22.52], [2.935, 8.825, 18.41], [0.766, 8.776, 20.56], [1.798, 7.054, 18.27], [5.986, 5.706, 15.739], [7.266, 5.272, 22.146], [6.016, 8.776, 20.561], [8.985, 5.662, 16.686], [6.324, 0.202, 15.042], [8.412, 3.522, 22.568], [3.484, 1.788, 18.238], [3.954, 4.457, 14.32], [7.098, 6.714, 18.588], [1.474, 2.052, 11.885], [8.817, 7.975, 13.777], [4.499, 5.106, 15.562], [0.582, 6.874, 15.098], [0.341, 6.568, 12.347], [0.545, 0.111, 17.831], [2.997, 1.27, 15.205], [3.908, 5.39, 16.973], [9.927, 6.679, 13.832], [9.014, 9.307, 13.146], [4.08, 1.764, 13.981], [9.59, 3.675, 13.991], [6.652, 8.528, 17.007], [0.646, 2.714, 18.899], [1.463, 0.688, 14.739], [7.372, 3.8, 17.596], [4.787, 3.115, 12.026], [1.037, 3.315, 16.271]]}, "run_times": ["melt and quench of 2 cells with the learned potential PET-MAD, 64 runs (164 atoms): 3,076 to 6,267 s each on 4 vCPUs (AMD EPYC).", "r²SCAN relaxation, 128 runs (164 atoms): 103 to 547 s each on 16 vCPUs (AMD EPYC, Intel Xeon).", "HSE06 single point, 4 runs (164 atoms): 415 to 1,285 s each on 16 vCPUs (AMD EPYC, Intel Xeon)."]}